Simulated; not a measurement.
{"formula": "La2MgRh4Sb3", "space_group": "P-4m2", "property": "orbital make-up of the electronic states", "method": {"name": "r²SCAN, with Löwdin's projections of the states", "program": "our DFT code", "known_error": "In our tests on 61 crystals, our DFT code and VASP agreed within 0.05 eV on a centre and 1 point on a share nine times in ten, but another choice of orbitals often changes a share by 10 to 60% of itself, and typically moves a centre by 0.1 eV, or by 0.3 for an early metal's d and 0.7 for a metal's p."}, "notes": ["Our DFT code projects the states on free atoms' orbitals, made orthogonal by Löwdin's method, and our own script averages over energy, so counts and shares are approximate.", "A shell's centre is the mean energy of the middle 80% of its filled states, over all its element's atoms, and its marks are the means around their 10% and 90% points. Its count includes its share of the bonds, so a formally empty shell has one too.", "Energies are from the Fermi level, and states are counted down to −12 eV, or −17 for La 5d, Sb 5s and Sb 5p. A shell may have gaps between its marks, so its centre is a mean and needn't be a level. Weight in a distant band can pull a mark far out, and the centre too.", "Densities of states are of both spins, and are converged to about 5%, except beside narrow peaks and in dips. Those at the Fermi level are averaged over about 0.1 eV, so beside a steep edge they take in its tail.", "The rest of the states lies in shells that aren't named, such as most elements' outer s, or in no orbital, as between the atoms. Most metals' empty p shells aren't projected on, so their neighbours' counts and shares take in part of that weight.", "The d shell of La is wide enough to take in part of the neighbours' states, so its weight in the filled states and at the Fermi level can be too high.", "The f shell of La is empty in the free atom, so its count is mixed in from other states, and its weight in the filled states and at the Fermi level depends much on the projection.", "These states are calculated without spin–orbit coupling, which would split Sb 5p."], "values": {"filled_shells": {"La 5d": {"electrons_per_atom": 2.2, "centre_eV": -2.5, "lower_mark_eV": null, "upper_mark_eV": -0.4}, "La 4f": {"electrons_per_atom": 0.2, "centre_eV": -1.81, "lower_mark_eV": -4.5, "upper_mark_eV": -0.3}, "Rh 4d": {"electrons_per_atom": 8.5, "centre_eV": -2.58, "lower_mark_eV": -4.5, "upper_mark_eV": -1.2}, "Sb 5s": {"electrons_per_atom": 1.5, "centre_eV": -10.32, "lower_mark_eV": -10.8, "upper_mark_eV": -6.8}, "Sb 5p": {"electrons_per_atom": 3.4, "centre_eV": -3.85, "lower_mark_eV": -5.4, "upper_mark_eV": -0.9}}, "states_at_the_fermi_level_per_eV_per_atom": 0.54, "mean_states_per_eV_per_atom_in_ranges_from_the_fermi_level": {"−1.5 to 0 eV": 0.57, "−0.3 to 0 eV": 0.42, "0 to 0.3 eV": 0.82, "0 to 1.5 eV": 0.51}, "shares_at_the_fermi_level_percent": {"Rh 4d": 48, "La 5d": 22, "Sb 5p": 17, "La 4f": 3, "Sb 5s": 1, "the rest": 10}, "states_at_the_fermi_level_per_eV_per_atom_of_its_element": {"La 5d": 0.6, "La 4f": 0.076, "Rh 4d": 0.65, "Sb 5s": 0.016, "Sb 5p": 0.31}}, "structure": {"cell": {"a": 4.395, "c": 10.98}, "sites": [["La", "2g", 0, 0.5, 0.249], ["Mg", "1a", 0, 0, 0], ["Rh", "1c", 0.5, 0.5, 0.5], ["Rh", "1d", 0, 0, 0.5], ["Rh", "2g", 0, 0.5, 0.8662], ["Sb", "1b", 0.5, 0.5, 0], ["Sb", "2g", 0, 0.5, 0.6325]], "relaxed_in": "r²SCAN", "starting_structure": "a calculated one from the Alexandria database"}, "ground_state": {"method": "r²SCAN", "program": "our DFT code", "energy_above_hull_meV_per_atom": 4, "magnetic_order": "none"}, "notes_on_the_results": {"notes": ["Part of La 5d lies far down, among the s bands, which pull its lower mark down to −7.0 eV, so that isn't given as a value.", "Within 1.5 eV of the Fermi level the density of states, per eV and atom and averaged over about 0.1 eV, is highest (0.93) at +0.20 eV. It stays above half of that from −0.08 to +0.62 eV. Within 1.5 eV of the Fermi level it is lowest (0.34) at the upper end of that range."]}, "run_times": {"this_property": ["Our DFT code, r²SCAN single point with density of states (10 atoms, 256 k-points, 1,350-point k-mesh for the density of states): 43 s on 16 vCPUs (AMD EPYC)."]}}